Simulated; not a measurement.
{"formula": "CaPt5P", "space_group": "P4/mmm", "property": "electric field gradients and quadrupole couplings", "method": {"name": "r²SCAN", "program": "dft", "known_error": "In our tests on 74 crystals, 83 quadrupole couplings of various elements lay typically 10% from the measured ones, and within 25% four times in five, though small ones can be far off."}, "notes": ["The gradients are for atoms at rest. Vzz is the tensor's principal value of largest size. A coupling is the size of eQVzz/h, for the isotope's tabulated quadrupole moment Q (Stone, IAEA, INDC(NDS)-0833, 2021). A site's number counts its element's sites in the structure's order.", "Spin–orbit coupling is left out, which can move the gradients at and beside Pt. In our tests it moved some heavy elements' by next to nothing, and Bi's in Bi₂Se₃ by over half."], "caution": "Some of these results are doubtful; see the notes after them.", "values": {"sites": {"Ca": {"Vzz_1e21_V_per_m2": -0.16, "asymmetry": 0.0, "Vzz_axis": "along c", "isotope": "43Ca", "quadrupole_coupling_size_MHz": 0.161, "highest_NQR_line_MHz": 0.034}, "Pt1": {"Vzz_1e21_V_per_m2": null}, "Pt2": {"Vzz_1e21_V_per_m2": null}, "P": {"Vzz_1e21_V_per_m2": 1.35, "asymmetry": 0.0}}}, "structure": {"cell": {"a": 3.969, "c": 7.157}, "sites": [["Ca", "1a", 0, 0, 0], ["Pt", "1c", 0.5, 0.5, 0], ["Pt", "4i", 0, 0.5, 0.3008], ["P", "1d", 0.5, 0.5, 0.5]], "relaxed_in": "r²SCAN", "starting_structure": "a guess, made by putting other elements into another crystal's structure, and relaxing or resizing it with learned potentials"}, "ground_state": {"method": "r²SCAN", "program": "dft", "energy_above_hull_meV_per_atom": 85, "magnetic_order": "none"}, "notes_on_the_results": {"notes": ["In 10²¹ V/m², Vzz comes out as −14.3 (asymmetry 0.00) at Pt1 and +0.63 (asymmetry 0.55) at Pt2. That isn't given as a value, since it's what is left of large parts that cancel, on which our codes have disagreed.", "At P, a coarser mesh of k-points may change the gradient by up to a quarter, or by 0.04 × 10²¹ V/m² where it is small."]}, "run_times": {"this_property": ["r²SCAN single point with electric field gradients (7 atoms, 3,584 k-points): 16 s on 16 vCPUs (AMD EPYC).", "r²SCAN single point with electric field gradients (7 atoms, 1,536 k-points): 23 s on 4 vCPUs (AMD EPYC).", "Together these used 5.8 vCPU-minutes."]}}